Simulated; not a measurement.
{"formula": "Ag6SbF12", "space_group": "R-3", "property": "plasma frequency and Fermi velocity", "method": {"name": "r²SCAN", "program": "The DFT code and BoltzTraP2 26.3.1", "known_error": "In our tests on 28 metals, its plasma frequencies missed the measured ones by 13% in the median and were mostly too high, most of all in the magnets Fe and FeSn, at 1.7 and 2.6 times the measured."}, "notes": ["BoltzTraP2 interpolated the bands from 2446 irreducible k-points. The sums over the Fermi surface are at 300 K, without spin–orbit coupling. The plasma frequency is Drude's, unscreened. All electrons are taken to have one mean free path λ, which isn't calculated. Correlations that make electrons heavier are left out.", "These are the figures of the magnetic order that is given, and can change much with that order.", "The remaining notes are on the crystal's structure and ground state.", "Without a U, r²SCAN can turn an insulating oxide or halide with moments into a metal.", "r²SCAN can give a metal moments that are too large, or that the real one lacks, and can choose the wrong order."], "caution": "The crystal's structure or ground state is in some doubt; see the notes after the results.", "structure": {"cell": {"a": 10.209, "c": 9.985}, "sites": [["Ag", "18f", 0.0311, 0.2402, 0.6384], ["Sb", "3a", 0, 0, 0], ["F", "18f", 0.0158, 0.2316, 0.3947], ["F", "18f", 0.0622, 0.1738, 0.8905]], "relaxed_in": "r²SCAN", "starting_structure": "a calculated one from the Alexandria database"}, "values": {"plasma_frequency_eV": 0.46, "rms_fermi_velocity_1e5_m_per_s": 0.64, "resistivity_times_mean_free_path_1e-16_ohm_m2": 158, "lowest_plasma_frequency_eV": 0.32, "highest_plasma_frequency_eV": 0.51, "resistivity_times_mean_free_path_along_best_axis_1e-16_ohm_m2": 128, "resistivity_times_mean_free_path_along_worst_axis_1e-16_ohm_m2": 297, "spin_polarisation_of_current_percent": -99}, "ground_state": {"method": "r²SCAN", "program": "dft", "energy_above_hull_meV_per_atom": 34, "magnetic_order": "ferromagnetic", "kind_of_order_is_decided_in_this_method": false}, "notes_on_the_results": {"notes": ["The plasma frequency is 0.51 eV in the ab plane and 0.32 along c, with a root mean square of 0.46.", "The resistivity times λ is 128 × 10⁻¹⁶ Ω m² in the ab plane and 297 along c, with a harmonic mean of 158.", "The mean plasma frequency is 0.04 eV for the majority spin and 0.46 eV for the minority spin, which add in squares. In these sums the two spins have 0.00 and 0.31 states per eV and atom. With one relaxation time, the current's spin polarisation is 99%, in favour of the minority spin.", "The remaining notes are on the crystal's structure and ground state.", "The magnetic order is undecided, since a rougher run with opposed spins, which are slight within the atomic spheres, ended near or below parallel spins and wasn't followed up.", "The ground state's Fermi level lies about 0.2 eV below a gap of about 0.9 eV, with 1 hole between them for every 19 atoms."]}, "run_times": {"this_property": ["r²SCAN single point with band energies, 16 runs (19 atoms, 320 k-points, spin-polarised): from 31 s (bands at 50 k-points) to 98 s (bands at 408 k-points) on 16 vCPUs (AMD EPYC), summing to 19 min.", "BoltzTraP2, band interpolation and Boltzmann transport, 5 runs (19 atoms, 8 bands): from 3 s (50 irreducible k-points) to 31 s (2,446 irreducible k-points) on 4 vCPUs (AMD EPYC), summing to 49 s.", "Together these used 5.1 vCPU-hours."]}}